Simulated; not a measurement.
{"formula": "K2AgAuO4", "space_group": "Amm2", "property": "Mössbauer parameters", "of": {"nucleus": "197Au"}, "method": {"name": "r²SCAN", "program": "dft", "known_error": "Those of linear gold(I) were 11 to 38% too small, and those of square-planar gold(III) up to 1.9 mm/s off, most of all where the measured one is near zero."}, "notes": ["Spin–orbit coupling is left out, which can move the gradients at and beside Au. In our tests it moved some heavy elements' by next to nothing, and Bi's in Bi₂Se₃ by over half.", "The remaining notes are on the crystal's structure and ground state.", "r²SCAN puts Cu's and Ag's filled d levels too high, so such a compound's gap is typically 0.8 to 1.5 eV too narrow, and can close."], "structure": {"cell": {"a": 5.957, "b": 4.199, "c": 12.068}, "sites": [["K", "2a", 0, 0, 0], ["K", "2b", 0.5, 0, 0.4152], ["Ag", "2a", 0, 0, 0.7109], ["Au", "2b", 0.5, 0, 0.7051], ["O", "4c", 0.2428, 0, 0.597], ["O", "4c", 0.2544, 0, 0.8192]], "relaxed_in": "r²SCAN", "starting_structure": "a calculated one from the Open Quantum Materials Database"}, "values": {"sites": {"Au": {"isomer_shift_mm_per_s": null, "quadrupole_splitting_mm_per_s": -1.39, "Vzz_1e21_V_per_m2": -11.9, "asymmetry": 0.79, "Vzz_axis": "along a"}}}, "ground_state": {"method": "r²SCAN", "program": "dft", "energy_above_hull_meV_per_atom": 12, "magnetic_order": "none"}, "notes_on_the_results": {"notes": ["The parameters are for atoms at rest. Velocities are for the γ ray of 77.3 keV. The splitting has the sign of eQVzz, for the ground level's tabulated quadrupole moment Q of +547 mb (Stone, IAEA, INDC(NDS)-0833, 2021).", "At Au the isomer shift comes out as +1.99 mm/s.", "By Löwdin's projections in the DFT code, Au's d orbitals hold 9.00 electrons, and dxy + dx²−y² − (dxz + dyz)/2 − dz² is +0.39, with z along the axis of Vzz. These counts move charge from anions to cations, so they compare only between sites with like neighbours, and to about 0.03 electron. A positive imbalance makes Vzz more positive, but uneven p orbitals, which aren't counted, often outweigh it.", "The isomer shift is against a source in Pt, from the density at the nucleus by a straight line that is fitted to the measured shifts of 12 sites. It misses those by nearly a fifth of their range, so the shift isn't given as a value."]}, "run_times": {"this_property": ["r²SCAN single point with electric field gradients (8 atoms, 270 k-points): 14 s on 4 vCPUs (Intel Xeon).", "r²SCAN single point (8 atoms, 270 k-points): 12 s on 4 vCPUs (AMD EPYC).", "Together these used 1.7 vCPU-minutes."]}}